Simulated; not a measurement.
{"formula": "Mg2CdZnS4", "space_group": "I-42m", "property": "point defect", "of": {"defect": "Cd on Zn's site"}, "method": {"name": "HSE06 supercell at one k-point, with the atoms held where r²SCAN left them after a search in PBEsol, and corrected for its size", "program": "VASP 6.6.1, with our DFT code for the band gap and the permittivities, and pydefect 0.10.1 for the correction", "known_error": "This sort of defect wasn't checked systematically, but donors' levels deeper than 0.1 eV were 0.3 eV from measured ones on average, and anion vacancies' 0.5 eV."}, "notes": ["Charges from +2 to −2 were calculated, in a supercell of 48 atoms whose images lie 10.6 Å apart. There, at one mean-value k-point, away from Γ, VASP relaxed 16 defect structures with PBEsol, and then, with r²SCAN, the best at each charge that the defect held. A relaxation stops, often at its first step in the second functional, once it is predicted to gain under 4 meV more in the first or 8 meV in the second, and that gain is counted. One that runs out of steps may have up to 50 meV left. The size correction (after Kumagai and Oba) uses a static permittivity of 7.4 to 7.5 by axis.", "An electron that might trap itself beside it wasn't sought. Only the nearest neighbours are listed, so longer bonds may be left out.", "The remaining notes are on the crystal's structure and ground state.", "The gap in r²SCAN is typically 20 to 30% too narrow, by our tests."], "caution": "Some of these results are doubtful; see the notes after them.", "structure": {"cell": {"a": 5.669, "c": 11.184}, "sites": [["Mg", "4d", 0, 0.5, 0.25], ["Cd", "2a", 0, 0, 0], ["Zn", "2b", 0, 0, 0.5], ["S", "8i", 0.2348, 0.2348, 0.3748]], "relaxed_in": "r²SCAN", "starting_structure": "a calculated one from the Alexandria database"}, "values": {"host_band_gap_eV": 3.46, "stable_charges": [0], "transition_levels": []}, "ground_state": {"method": "r²SCAN", "program": "our DFT code", "energy_above_hull_meV_per_atom": 22, "magnetic_order": "none"}, "notes_on_the_results": {"notes": ["VASP then ran HSE06 on two of the defect's structures and on the perfect cell, with the atoms held. Those are the states that were stable in r²SCAN or might become so, and the hybrid hasn't tested any other charge. The valence-band top is the perfect cell's highest level, moved by r²SCAN's step from its k-point to the true top, and the gap of 3.5 eV is HSE06's by our DFT code.", "The defect is neutral at every Fermi level, with no level found in the gap. No positive state was found to be stable in the gap (though the crossing (+2/0) lies only 0.02 eV inside the valence band). No negative state was found to be stable in the gap.", "Counting from the valence-band top, the study from r²SCAN's energies, in the same gap, has no level in the gap.", "At a charge of 0, it has 4 S at 2.52 Å, where Zn had 4 S at 2.35 Å.", "HSE06 often makes so wide a gap too narrow, by a few tenths of an eV or, in the widest, by over 2 eV, so levels may lie further from one edge or both than is given, and one just inside the true gap may be missed."]}, "run_times": {"this_property": ["Our DFT code, r²SCAN single point (8 atoms, 75 k-points): 8 s on 4 vCPUs (AMD EPYC).", "Our DFT code, HSE06 single point (8 atoms, 75 k-points): 28 s on 16 vCPUs (AMD EPYC).", "Our DFT code, r²SCAN single point with band energies (8 atoms, 5×5×5 k-mesh, bands at 4 k-points): 10 s on 4 vCPUs (AMD EPYC).", "Our DFT code, r²SCAN DFPT Γ-point phonons, permittivity and Born charges with their ground state (8 atoms, 75 k-points, further k-points of its own for the field's response): 15 s on 16 vCPUs (AMD EPYC).", "pydefect, finite-size charge corrections, 17 runs: 2 to 4 s each on 4 vCPUs, summing to 42 s.", "Its runs, timed or not, include those on the perfect crystal, and the semilocal search for the defect's structures."]}}